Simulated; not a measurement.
{"formula": "BiInO3", "space_group": "Pna2_1", "property": "surface energy and band edges", "of": {"face": "(0 0 1)", "terminations": ["InO, with O at 0.68 Å beneath it as cut", "O, with Bi at 0.32 Å beneath it as cut"]}, "method": {"name": "r²SCAN on a slab", "program": "dft"}, "notes": ["The cut breaks 6.0 In–O (2.14 Å) bonds per nm², besides 6.0 Bi–O (2.85 Å) contacts, for the two new faces together.", "The slab's two sides differ, so its energy and stress are their means, and any pair of numbers is in the order of the terminations.", "The slab is bare and stoichiometric. A learned potential (PET-OMat) chose its cut.", "The values leave out spin–orbit coupling.", "The remaining notes are on the crystal's structure and ground state.", "With spin–orbit coupling a gap in r²SCAN is usually too narrow, so it needn't be nearer the real one than the gap without."], "caution": "Some of these results are doubtful; see the notes after them.", "structure": {"cell": {"a": 5.964, "b": 5.624, "c": 8.437}, "sites": [["Bi", "4a", 0.062, 0.0049, 0], ["In", "4a", 0.0023, 0.5024, 0.2208], ["O", "4a", 0.0457, 0.6109, 0.4619], ["O", "4a", 0.1671, 0.163, 0.2253], ["O", "4a", 0.2046, 0.1971, 0.6427]], "relaxed_in": "r²SCAN", "starting_structure": "a calculated one from the Materials Project", "slab": {"atoms": 60, "thickness_A": 25.3, "surface_cell": {"a": 5.62, "b": 5.96, "gamma": 90.0}}}, "values": {"mean_surface_energy_J_per_m2": null, "ionisation_energy_eV": null, "electron_affinity_eV": null}, "ground_state": {"method": "r²SCAN", "program": "dft", "energy_above_hull_meV_per_atom": 29, "magnetic_order": "none"}, "notes_on_the_results": {"notes": ["As cut, the slab has an electric field inside, from a polar cut or from charge that passes between its sides, and it wasn't relaxed. Another termination of this face needn't have one. Such a field tilts a slab's levels, and makes its energy depend on its thickness. So its figures are unreliable, and none is given as a value.", "The remaining notes are on the crystal's structure and ground state.", "Without spin–orbit coupling, a wide gap in r²SCAN of an oxide of Bi is typically within about 10% of the measured edge of absorption."], "on_the_method": {"known_error": "None applies, since it gives no value."}}, "run_times": {"this_property": ["The learned potential PET-OMat, first guess at the structure, which DFT may not use (20 atoms): 8 s on 4 vCPUs (AMD EPYC).", "The learned potential PET-OMat, screening and relaxations of candidate slabs, 4 runs (at most 128 atoms): from 95 s (1 face) to 7.1 min (13 faces) on 16 vCPUs, summing to 13 min.", "r²SCAN single point, 10 runs: from 23 s (40 atoms, 12 k-points, cell with vacuum) to 6.4 min (60 atoms, 100 k-points, cell with vacuum) on 16 vCPUs (AMD EPYC), summing to 14 min.", "r²SCAN single point, 6 runs: from 13 s (20 atoms, 48 k-points) to 1.9 min (40 atoms, 6 k-points, cell with vacuum) on 4 vCPUs, summing to 5.2 min.", "r²SCAN relaxation in a fixed cell, 6 runs (cell with vacuum): from 80 s (40 atoms, 6 k-points, 8 steps) to 24 min (100 atoms, 4 k-points, 8 steps) on 16 vCPUs, summing to 39 min.", "r²SCAN single point with band energies, 3 runs (cell with vacuum): from 4.3 min (60 atoms, 12 k-points, bands at 29 k-points) to 11 min (100 atoms, 9 k-points, bands at 16 k-points) on 16 vCPUs (AMD EPYC), summing to 21 min.", "r²SCAN single point with band energies (20 atoms, 24 k-points, bands at 1 k-point): 11 s on 4 vCPUs (AMD EPYC).", "HSE06 single point with band energies (20 atoms, 24 k-points, bands at 7 k-points): 2.0 min on 16 vCPUs (AMD EPYC).", "HSE06 single point, 3 runs (cell with vacuum): from 8.5 min (40 atoms, 6 k-points) to 46 min (60 atoms, 4 k-points) on 16 vCPUs (AMD EPYC), summing to 67 min.", "Together these used 42 vCPU-hours.", "These runs were for 4 cuts of its faces together."]}}